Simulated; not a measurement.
{"formula": "BaCu3Si2", "space_group": "C2/m", "property": "optical response and colour of a metal", "method": {"name": "r²SCAN", "program": "dft", "known_error": "In our tests on 21 metals, its reflectance near 633 nm missed the measured one by 4 percentage points in the median, but by 19 to 28 in copper, TiN and AuAl₂, and in an earlier test by 38 in VN."}, "notes": ["The spectrum is that of independent particles, without local fields or spin–orbit coupling. The free electrons' damping isn't calculated, but taken as 0.1 eV. The transitions between bands are smeared by 0.1 eV, and their lifetimes, which would smooth peaks and dips, are left out.", "A reflectance is a flat surface's at normal incidence, and the colour is that of its mirror reflection in daylight. They and ε are means over polarisations. The film is free-standing and has that mean ε, and the sunlight is AM1.5G. The sphere is far smaller than the wavelength, and a value for a range is a mean over photon energy.", "r²SCAN puts the filled d bands of Cu too high, so any transitions from them begin too low, in a true metal by some tenths of an eV.", "The lowest plasmon is taken as the first energy at which ε₁ rises through zero with an ε₂ under 2, or under 5 if that zero is sharp. The strongest peak of energy loss can lie far higher. Over 8 eV ε₁ often grazes zero, so the plasmon can be many eV wide, and another zero could have counted. Its energy hasn't been tested against measurement."], "values": {"unscreened_plasma_energy_of_free_electrons_eV": 3.69, "least_unscreened_plasma_energy_over_polarisations_eV": 2.97, "polarisation_of_plasmon_and_onset": "in the direction in which the crystal conducts best", "lowest_plasmon_eV": 12.16, "interband_onset_eV": null, "reflectance_percent": {"450 nm": 42, "550 nm": 45, "633 nm": 49, "650 nm": 50}, "permittivity_at_633_nm": {"ε1": -2.5, "ε2": 13}, "interband_ε2": {"0.5 eV": 55, "0.75 eV": 29, "1 eV": 23, "1.25 eV": 23, "1.5 eV": 17, "2 eV": 12, "3 eV": 9.4, "5 eV": 7.0}, "plasmonic_quality_−ε1/ε2_at_633_nm": 0.2, "colour_CIELAB": {"L*": 73, "a*": 2, "b*": 4, "C*": 4}, "sunlight_absorbed_by_an_opaque_piece_percent": 46, "daylight_through_a_10_nm_film_percent": 37, "width_of_hyperbolic_range_eV": 0.0, "absorption_of_a_small_sphere_in_water_um2_per_um3": {"400 to 700 nm": 21, "700 to 1350 nm": 7.8}, "mean_interband_ε2_from_800_to_2500_nm": 26}, "structure": {"cell": {"a": 16.91, "b": 4.009, "c": 6.75, "beta": 96.98}, "sites": [["Ba", "4i", 0.0898, 0, 0.2135], ["Cu", "4i", 0.1176, 0, 0.7172], ["Cu", "4i", 0.2942, 0, 0.0868], ["Cu", "4i", 0.3015, 0, 0.4428], ["Si", "4i", 0.2546, 0, 0.7493], ["Si", "4i", 0.4424, 0, 0.371]], "relaxed_in": "r²SCAN", "starting_structure": "a calculated one from the Alexandria database"}, "ground_state": {"method": "r²SCAN", "program": "dft", "energy_above_hull_meV_per_atom": 66, "magnetic_order": "none"}, "notes_on_the_results": {"notes": ["The free electrons' plasma energy is 3.69 eV (4.5 along b, 3.4 at 45° from c and 3.0 at 38° from a). The plasmon is given for light polarised in the direction in which the crystal conducts best. That polarisation's ε₁ first rises through zero at 2.54 eV, but with an ε₂ of 8.6 that is too damped to count as a plasmon. The lowest zero that is sharp, or has little loss, is the plasmon at 12.16 eV.", "For light polarised in the direction in which the crystal conducts best, the ε₂ of the transitions between bands is already over 1 at 0.3 eV, the lowest energy that is looked at, so no onset is given. A clear window, in which it stays under 1 just above the plasmon, is looked for only where the plasmon lies under 5 eV.", "At 633 nm, by axis, ε is −6.5 + 18i at 33° from a, −2.8 + 11i along b and 1.8 + 8.8i at 26° from c. Depending on the polarisation, the reflectance runs from 37 to 60%, a contrast of 23 points.", "The absorption of a small sphere of it in water has no strong, clear peak between 0.5 and 5 eV, but rises to 71 μm² per μm³ by 5 eV. The sphere's plasmon needs ε₁ near −3.5 and a small ε₂.", "From 1.57 eV to 4.86 eV, ε₁ is negative for one polarisation and positive for another, and that is the widest of several such stretches. But to count as hyperbolic it has to be larger in size than ε₂ in both, and no such range is 0.05 eV wide. Within that stretch it comes nearest at 2.60 eV, where ε is −4.5 + 11i at 34° from a and 6.1 + 10i at 27° from c."]}, "run_times": {"this_property": ["r²SCAN single point with independent-particle optics (12 atoms, 288 k-points, 144-point k-mesh for the optics, 153 bands, k·p interpolation between the k-points): 65 s on 16 vCPUs (Intel Xeon)."]}}